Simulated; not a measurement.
{"formula": "Sc3CuO", "space_group": "Cmcm", "property": "phonon-limited electrical resistivity", "method": {"name": "Harmonic phonons and their coupling to the electrons by linear response in r²SCAN, without spin–orbit coupling, and then the Boltzmann equation, whose result our own script scales to the converged plasma energy", "program": "dft", "known_error": "In our tests it gave 0.35 to 1.6 times the measured resistivities of 37 compounds, and typically 0.85 times."}, "notes": ["The mesh of phonons stands for a supercell 11 Å wide. The electrons' smearing of 0.4 eV, with which the phonons were calculated, can hide a weak charge-density wave. For the sums over the Fermi surface, the phonons and their coupling were interpolated onto a much denser mesh.", "The resistivity that is given without an axis is the inverse of the conductivity's mean over directions, the mean free path is a mean too, and the plasma energy a root mean square.", "The mean free path isn't scaled to the converged plasma energy, and its convergence with the mesh for the Fermi surface wasn't checked. With an eighth of the points on the mesh for the Fermi surface, the resistivity comes out within 1%, and the wire's differs by under 1%. The full mesh's density of states is within 3% of the converged one. The phonons' own mesh wasn't refined. At q = (0, 0, 0.5), q = (0, 1, 0), q = (0.5, 0.5, 0) and q = (0.5, 0.5, 0.5) in the reciprocal axes of the cell that is given, where a distortion would double the primitive cell, the phonons are merely interpolated, so an instability there could be missed.", "Spin fluctuations are left out, and if they are strong here they would add to the resistivity.", "In our tests on 20 superconductors, λ in r²SCAN was typically 1.5 times the value inferred from experiment.", "The remaining notes are on the crystal's structure and ground state.", "r²SCAN binds monovalent Cu in oxides too weakly against divalent Cu and the metal, by about 0.1 eV for each Cu atom in our test against measurement. So it makes Cu₂O unstable against CuO and Cu, though the real one is stable."], "caution": "Some of these results are doubtful; see the notes after them.", "values": {"resistivity_300K_microohm_cm": 110, "resistivity_by_axis_300K_microohm_cm": {"a": 70, "b": 270, "c": 96}, "resistivity_rise_300K_percent_per_K": 0.38, "resistivity_77K_microohm_cm": 13, "resistivity_of_8nm_wire_along_best_of_three_axes_300K_microohm_cm": 81, "current_weighted_mean_free_path_300K_nm": 1.9, "drude_lifetime_300K_fs": 8.4, "electronic_thermal_conductivity_by_wiedemann_franz_300K_W_per_m_K": 7.0, "plasma_energy_eV": 2.4, "plasma_energy_by_axis_eV": {"a": 2.8, "b": 1.5, "c": 2.5}, "root_mean_square_fermi_speed_1e6_m_per_s": 0.19, "states_of_both_spins_at_fermi_level_per_eV_per_atom": 0.95, "electron_phonon_coupling_lambda": 0.51, "transport_electron_phonon_coupling": 0.52, "phonon_energy_below_which_half_of_the_transport_coupling_lies_meV": 22, "phonon_energy_below_which_half_of_the_resistivity_at_77K_lies_meV": 16}, "structure": {"cell": {"a": 3.29, "b": 11.266, "c": 8.659}, "sites": [["Sc", "4c", 0, 0.0579, 0.25], ["Sc", "8f", 0, 0.3713, 0.06], ["Cu", "4c", 0, 0.7477, 0.25], ["O", "4a", 0, 0, 0]], "relaxed_in": "r²SCAN", "starting_structure": "a calculated one from the Alexandria database"}, "ground_state": {"method": "r²SCAN", "program": "dft", "energy_above_hull_meV_per_atom": 60, "magnetic_order": "none"}, "notes_on_the_results": {"notes": ["In μΩ cm, the resistivity is 1207 times the transport coupling, λ_tr, over the square of the plasma energy in eV, times 0.93 for how fully 300 K excites the phonons, and times 1.00 for the rest: the current favours the states that scatter least, and the bands change within kT of the Fermi level. The rise with temperature and the value at 77 K are by Ziman's formula, which at 77 K lay 10 to 80% above the full Boltzmann equation in our tests.", "The mean free path is so short that a real crystal's resistivity would begin to saturate, below the value given. The wire is a square one along a, the best of three directions at right angles, whose walls scatter every electron diffusely. Wires in other directions may differ: in our two tests on cubic metals, they gave up to 7% more in NiAl, and about twice as much in ReO₃.", "The remaining notes are on the crystal's structure and ground state.", "The crystal lies 60 meV per atom above another structure of this formula, one from our own calculations in space group R-3c."]}, "run_times": {"this_property": ["r²SCAN single point, 2 runs (10 atoms): 5 s (81 k-points) and 37 s (600 k-points) on 4 vCPUs.", "r²SCAN relaxation (10 atoms, 288 k-points, 3 steps): 16 s on 4 vCPUs (Intel Xeon 6975P-C).", "r²SCAN DFPT electron–phonon coupling with its ground state, Boltzmann resistivity and Eliashberg equations (10 atoms, 270 k-points, 10-point q-mesh, 5,120-point fine k- and q-mesh): 75 min on 60 vCPUs (Intel Xeon).", "Together these used 75 vCPU-hours."]}}